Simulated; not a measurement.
{"formula": "RbCu2VS4", "space_group": "Ama2", "property": "point defect", "of": {"defect": "N on S's site", "site": ["S", "4b", 0.25, 0.2991, 0.5096]}, "method": {"name": "r²SCAN supercell at one k-point, searched from several starting structures in PBEsol, corrected for its size, and set against HSE06's band edges", "program": "VASP 6.6.1, with our DFT code for the band edges and the permittivity, and pydefect 0.10.1 for the correction", "known_error": "Twenty-four acceptors' levels were 0.26 eV from measured ones on average, and mostly too deep; formation energies were 0.5 eV off for Schottky and Frenkel pairs, nearly all in halides, and a like calculation of neutral oxygen vacancies was 0.8 eV off."}, "notes": ["N₂ is taken as no richer than at 1000 K and 1 bar, and all else is at 0 K.", "The remaining notes are on the crystal's structure and ground state.", "r²SCAN puts Cu's and Ag's filled d levels too high, so such a compound's gap is typically 0.6 to 1.1 eV too narrow, and can close."], "caution": "Some of these results are doubtful; see the notes after them.", "values": {"host_band_gap_eV": 2.15, "stable_charges": [0, -1], "transition_levels": [{"charges": "0/-1", "above_valence_band_eV": 0.79, "below_conduction_band_eV": 1.36}], "formation_energy_with_fermi_level_at_valence_band_top_eV": {"+1": 2.94, "0": 2.23, "-1": 3.02}, "formation_energy_with_fermi_level_in_mid_gap_eV": 1.94, "growth_for_these_energies": {"favours_the_defect": "most", "chemical_potentials_from_elements_at_0_K_eV": {"N": -1.03, "S": -1.09}, "in_equilibrium_with": ["elemental Cu", "N₂ gas at 1000 K and 1 bar", "solid Rb₂CuVS₄ from the Materials Project", "solid VN from the Materials Project"]}, "unpaired_electrons": {"0": 1, "-1": 0}}, "structure": {"cell": {"a": 7.404, "b": 18.397, "c": 5.391}, "sites": [["Rb", "4b", 0.25, 0.1826, 0], ["Cu", "4a", 0, 0, 0.2629], ["Cu", "4b", 0.25, 0.396, 0.2464], ["V", "4b", 0.25, 0.3934, 0.7468], ["S", "4b", 0.25, 0.2991, 0.5096], ["S", "4b", 0.25, 0.4927, 0.5137], ["S", "8c", 0.0095, 0.3942, 0.9814]], "relaxed_in": "r²SCAN", "starting_structure": "a measured one from the Crystallography Open Database"}, "ground_state": {"method": "r²SCAN", "program": "our DFT code", "energy_above_hull_meV_per_atom": 0, "magnetic_order": "none"}, "notes_on_the_results": {"notes": ["Charges from +1 to −1 were calculated, in a supercell of 64 atoms whose images lie 12.1 Å apart. There, at one mean-value k-point, away from Γ, VASP relaxed eleven defect structures with PBEsol, and then, with r²SCAN, the best at each charge that the defect held. A relaxation stops, often at its first step in the second functional, once it is predicted to gain under 4 meV more in the first or 8 meV in the second, and that gain is counted. One that runs out of steps may have up to 50 meV left. The size correction (after Kumagai and Oba) uses a static permittivity of 7.5 to 8.7 by axis. Of three sites it is on the one that is lowest at a charge of −1, by 0.05 and 0.10 eV in PBEsol. Its other charges were started only there, and on another site its levels may differ.", "Aligned by the mean electrostatic potential, HSE06's valence-band top lies 0.53 eV below r²SCAN's, and its conduction-band bottom 0.34 eV above r²SCAN's, whose gap is 1.28 eV with the supercell's settings. Unless it is said below, a deep level stays put while those edges move, so its depth changes by that edge's shift.", "At a charge of −1, it has 1 V at 1.67 Å and 1 Cu at 2.00 Å, where S had 1 V at 2.15 Å and 1 Cu at 2.28 Å, and lies 0.4 Å off the site. At a charge of 0, with one unpaired electron and 47% of the atoms' spin on three Cu, one S and one N, it has 1 V at 1.68 Å and 1 Cu at 1.98 Å, where S had 1 V at 2.15 Å and 1 Cu at 2.28 Å, and lies 0.4 Å off the site.", "The following capture's numbers are only for information, and aren't settled, since its level may in truth be shallow. At a charge of 0 the defect can capture an electron from the conduction-band bottom, which frees 1.36 eV. The atoms then move, by 1.6 amu^½ Å in mass-weighted distance, and give 0.13 eV to phonons, so the emission peaks at 1.23 eV. Of that relaxation, 0.09 eV is the correction for the cell's size, mostly for the ions' polarisation beyond it. The motion and its forces are only those within the cell. They relax too little within the cell for the phonons' energy to be told from noise, but by a classical estimate the band is 0.19 eV wide at half its height at 300 K. As it came, that energy is 40 meV, for a Huang–Rhys factor of 3.3, which is only for information. The two states' parabolas cross 2.8 eV up, which is the classical barrier to capture without light. Any error in HSE06's gap passes into these energies.", "At a charge of +1, where it isn't stable, the last carriers may be the band's own, which only so small a cell holds near the defect. The depth of the level (0/−1) is nearly all the valence-band top's move to HSE06's and the size correction, so it may in truth be shallow. Only the nearest neighbours are listed, so longer bonds may be left out."]}, "run_times": {"this_property": ["Our DFT code, r²SCAN single point (16 atoms, 36 k-points): 36 s on 4 vCPUs (Intel Xeon Platinum 8259CL).", "Our DFT code, HSE06 single point with band energies (16 atoms, 48 k-points, bands at 1 k-point): 4.1 min on 16 vCPUs (AMD EPYC).", "Our DFT code, r²SCAN single point with band energies (16 atoms, 48 k-points, bands at 4 k-points): 18 s on 4 vCPUs (AMD EPYC).", "Our DFT code, r²SCAN DFPT Γ-point phonons, permittivity and Born charges with their ground state (16 atoms, 72 k-points, further k-points of its own for the field's response): 4.0 min on 4 vCPUs (AMD EPYC 9R45).", "pydefect, finite-size charge corrections, 18 runs: 2 to 3 s each on 4 vCPUs, summing to 39 s.", "Its runs, timed or not, include those on the perfect crystal, and any on an element, but not those behind its hull of competing phases."]}}